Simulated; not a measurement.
{"formula": "ZnTa2O6", "space_group": "P321", "property": "Bader charges", "method": {"name": "r²SCAN, with Bader's analysis of the density", "program": "our DFT code", "known_error": "In our tests on over 100 crystals, our DFT code's and VASP's mean charges of an element differed by 0.01 e in the median, and by about 0.3 e at most, in perchlorates, where our DFT code's match a calculation with all the electrons."}, "notes": ["A Bader charge is not an oxidation state: in a salt it's usually smaller, and in an alloy it also counts how the atoms share the space.", "Our own script averages the atoms' charges, and gives any maximum of the density on a bond between two like atoms of a non-metal or metalloid to those atoms.", "The values leave out spin–orbit coupling.", "The remaining notes are on the crystal's structure and ground state.", "In a wide-gap oxide of Ti, V, Nb, Ta, Mo or W, the gap in r²SCAN is typically 0 to 15% below the measured edge of absorption, by our tests."], "values": {"mean_charges_e": {"Zn": 1.41, "Ta": 3.05, "O": -1.25}, "mean_basin_volumes_Å3": {"Zn": 8.4, "Ta": 9.1, "O": 12.2}}, "structure": {"cell": {"a": 8.702, "c": 4.572}, "sites": [["Zn", "1a", 0, 0, 0], ["Zn", "2d", "1/3", "2/3", 0.4902], ["Ta", "3e", 0.6371, 0, 0], ["Ta", "3f", 0.3027, 0, 0.5], ["O", "6g", 0.0995, 0.541, 0.7392], ["O", "6g", 0.111, 0.8786, 0.7624], ["O", "6g", 0.2105, 0.7805, 0.2557]], "relaxed_in": "r²SCAN", "starting_structure": "a calculated one from the Alexandria database"}, "ground_state": {"method": "r²SCAN", "program": "our DFT code", "energy_above_hull_meV_per_atom": 17, "magnetic_order": "none"}, "notes_on_the_results": {"notes": ["The remaining notes are on the crystal's structure and ground state.", "The crystal lies 17 meV per atom above another structure of this formula, a measured one (COD 2002311) in space group Pbcn."]}, "run_times": {"this_property": ["Our DFT code, r²SCAN single point with Bader charges (27 atoms, 180 k-points): 22 s on 16 vCPUs (AMD EPYC)."]}}